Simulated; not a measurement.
{"formula": "CsRbSr2As2", "space_group": "P4mm", "property": "relaxed structure and formation energy", "method": {"name": "r²SCAN+rVV10", "program": "dft"}, "notes": ["A learned potential took the relaxation's first steps, and DFT finished it. No distortion of lower symmetry was looked for, except any that an order of spins or orbitals brings, so the crystal may be unstable against one.", "The hull is built from a list of measured and predicted phases of these elements, in the same method. Most of those were relaxed by a learned potential and then loosely by DFT, which in a few left the potential's cell as it was.", "A label such as As1 counts that element's sites, in the structure's order.", "Our list of phases has no other structure of this formula, so none was compared.", "The gap in r²SCAN+rVV10 is typically 20 to 30% too narrow, by our tests."], "structure": {"cell": {"a": 5.421, "c": 8.104}, "sites": [["Cs", "1a", 0, 0, 0], ["Rb", "1b", 0.5, 0.5, 0.2414], ["Sr", "2c", 0.5, 0, 0.6229], ["As", "1a", 0, 0, 0.4348], ["As", "1b", 0.5, 0.5, 0.8131]], "relaxed_in": "r²SCAN+rVV10", "before_relaxation": {"source": "a calculated one from the Open Quantum Materials Database", "space_group": "P4mm", "cell": {"a": 5.473, "c": 8.191}, "sites": [["Cs", "1a", 0, 0, 0], ["Rb", "1b", 0.5, 0.5, 0.2377], ["Sr", "2c", 0.5, 0, 0.6198], ["As", "1a", 0, 0, 0.4319], ["As", "1b", 0.5, 0.5, 0.8093]]}}, "values": {"formation_energy_eV_per_atom": -0.994, "energy_above_hull_meV_per_atom": 16, "cohesive_energy_eV_per_atom": 2.93, "band_gap_eV": 1.27, "gap_is_direct": false, "least_direct_gap_eV": 1.47, "density_g_per_cm3": 3.79, "volume_Å3_per_atom": 39.69, "magnetic_order": "none", "dimensions_of_bonding": 3, "is_polar": true, "nearest_neighbours_Å": {"Sr–As": 3.11, "Rb–As": 3.47, "Cs–As": 3.52}, "neighbours": {"Cs": "5 As (1 at 3.52 and 4 at 4.12 Å) and 4 Sr at 4.08 Å [1 more As at 4.58 Å]", "Rb": "5 As (1 at 3.47 and 4 at 4.14 Å) and 4 Sr at 4.11 Å [1 more As at 4.63 Å]", "Sr": "4 As (2 at 3.11 and 2 at 3.12 Å) [SrAs₄ tetrahedron, angles 104 to 121°]", "As1": "4 Sr at 3.11 Å, 1 Cs at 3.52 Å and 4 Rb at 4.14 Å [distorted AsSr₄Cs square pyramid]", "As2": "4 Sr at 3.12 Å, 1 Rb at 3.47 Å and 4 Cs at 4.12 Å"}, "shortest_distances_of_other_pairs_Å": {"Sr–Sr": 3.83}, "lowest_mixture_of_other_formulas": [{"formula": "CsSrAs", "space_group": "P4/nmm", "share_of_atoms": 0.5, "formation_energy_eV_per_atom": -1.02, "structure_is_from": "OQMD"}, {"formula": "RbSrAs", "space_group": "Pnma", "share_of_atoms": 0.5, "formation_energy_eV_per_atom": -0.999, "structure_is_from": "OQMD"}], "energy_above_that_mixture_meV_per_atom": 16}, "notes_on_the_results": {"notes": ["Through its 4 As, Sr shares edges with 4 Sr, and corners with 4 Sr (Sr–As–Sr 121°). That count leaves out Cs and Rb.", "The formation energy is relative to bcc Cs, bcc Rb, fcc Sr (ferromagnetic in r²SCAN+rVV10, unlike the real metal; the moments lower that metal by about 8 meV per Sr atom) and grey As.", "No moments survive from a start with parallel spins.", "The band gap is indirect, from M to Γ. The least direct gap lies at Γ."], "on_the_method": {"known_error": "On compounds with a large volume per atom in our tests, it missed measured formation enthalpies by 0.06 eV per atom and volumes by 1.7% on average. Its competing phases and elements may have used any of our builds. Put on one zero, their energies agreed within 0.13 meV per atom in nine of ten, but about one magnetic run in fifty ended in another state."}}, "run_times": {"relaxation_and_ground_state": ["The learned potential PET-MAD, first guess at the structure, which DFT may not use (6 atoms): 10 s on 4 vCPUs (AMD EPYC).", "r²SCAN+rVV10 single point (6 atoms, 36 k-points, spin-polarised): 10 s on 4 vCPUs (AMD EPYC).", "r²SCAN+rVV10 relaxation, 2 runs (6 atoms): 10 s (36 k-points, 6 steps) and 14 s (150 k-points, 3 steps) on 4 vCPUs (AMD EPYC).", "r²SCAN+rVV10 single point with band energies, 2 runs (6 atoms, 36 k-points): 5 s (bands at 6 k-points) and 11 s (bands at 46 k-points) on 4 vCPUs (AMD EPYC).", "Together these used 4.0 vCPU-minutes."]}}